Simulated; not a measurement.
{"formula": "NaIn2GaF6", "space_group": "Fm-3m", "property": "spin–orbit splittings at the band edges", "method": {"name": "r²SCAN with spin–orbit coupling", "program": "dft", "known_error": "In our tests on 11 semiconductors with no atom heavier than tellurium, r²SCAN's split-off energies were typically 5% under the measured ones (in Carrier and Wei, arXiv:cond-mat/0403409), while its gaps are usually too narrow, and its spin splittings have had only one test against measurement (Sakano et al., arXiv:1205.3005)."}, "notes": ["The bands, and so the gap, were made self-consistent with spin–orbit coupling, with no atom moved.", "The crystal has an inversion, which with time reversal keeps every level twofold, so no band's spins are split.", "The remaining notes are on the crystal's structure and ground state.", "The gap of a halide in r²SCAN is typically 25 to 35% too narrow, by our tests."], "values": {"r²SCAN_gap_without_the_coupling_eV": 3.47, "r²SCAN_gap_with_the_coupling_eV": 3.45, "valence_top_at": "X", "conduction_bottom_at": "X", "valence_spin_splitting_meV": 0, "valence_spin_splitting_coefficient_α_eV_Å": 0, "conduction_spin_splitting_meV": 0, "conduction_spin_splitting_coefficient_α_eV_Å": 0}, "structure": {"cell": {"a": 8.396}, "sites": [["Na", "4a", 0, 0, 0], ["In", "8c", 0.25, 0.25, 0.25], ["Ga", "4b", 0.5, 0.5, 0.5], ["F", "24e", 0.2731, 0, 0]], "relaxed_in": "r²SCAN", "starting_structure": "a calculated one from the Alexandria database"}, "ground_state": {"method": "r²SCAN", "program": "dft", "energy_above_hull_meV_per_atom": 35, "magnetic_order": "none"}, "notes_on_the_results": {"notes": ["Without the coupling, neither edge is a threefold level that lies clear of the other bands, so no split-off energy is given."]}, "run_times": {"this_property": ["r²SCAN+SOC single point with band energies (10 atoms, 4×4×4 k-mesh, with a search for the band edges over many further k-points): 8 s on 16 vCPUs (Intel Xeon)."]}}